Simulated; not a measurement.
{"formula": "RbAlSiO4", "space_group": "Pna2_1", "property": "orbital make-up of the electronic states", "method": {"name": "r²SCAN, with Löwdin's projections of the states", "program": "our DFT code", "known_error": "In our tests on 61 crystals, our DFT code and VASP agreed within 0.05 eV on a centre and 1 point on a share nine times in ten, but another choice of orbitals often changes a share by 10 to 60% of itself, and typically moves a centre by 0.1 eV, or by 0.3 for an early metal's d and 0.7 for a metal's p."}, "notes": ["Our DFT code projects the states on free atoms' orbitals, made orthogonal by Löwdin's method, and our own script averages over energy, so counts and shares are approximate.", "A shell's centre is the mean energy of the middle 80% of its filled states, over all its element's atoms, and its marks are the means around their 10% and 90% points. Its count includes its share of the bonds, so a formally empty shell has one too.", "What a shell has below the lowest energy that is counted, as in the 2s bands of N, O and F, is left out, so its count can be short.", "Energies are from the valence-band top, and states are counted down to −12 eV, or −17 for Rb 4p. A shell may have gaps between its marks, so its centre is a mean and needn't be a level. Weight in a distant band can pull a mark far out, and the centre too.", "The shares of the highest filled and the lowest empty state are means over any states that are degenerate with them. Those within 0.3 eV can differ, since a flatter band nearby can outweigh that state.", "These states are calculated without spin–orbit coupling, which would split Rb 4p.", "The remaining notes are on the crystal's structure and ground state.", "The gap in r²SCAN is typically 20 to 30% too narrow, by our tests."], "caution": "Some of these results are doubtful; see the notes after them.", "values": {"filled_shells": {"Rb 4p": {"electrons_per_atom": 6.0, "centre_eV": -8.69, "lower_mark_eV": -8.8, "upper_mark_eV": -8.6}, "Al 3p": {"electrons_per_atom": 0.7, "centre_eV": -3.55, "lower_mark_eV": -6.5, "upper_mark_eV": -1.3}, "Si 3p": {"electrons_per_atom": 0.9, "centre_eV": -3.9, "lower_mark_eV": -5.4, "upper_mark_eV": -1.8}, "O 2p": {"electrons_per_atom": 5.2, "centre_eV": -2.26, "lower_mark_eV": -5.4, "upper_mark_eV": -0.5}}, "shares_within_0.3_eV_of_the_valence_band_top_percent": {"O 2p": 98, "the rest": 1}, "shares_within_0.3_eV_of_the_conduction_band_bottom_percent": {"O 2p": 2, "Al 3p": 1, "the rest": 97}, "shares_of_the_highest_filled_state_percent": {"O 2p": 98, "the rest": 1}, "shares_of_the_lowest_empty_state_percent": {"the rest": 100}}, "structure": {"cell": {"a": 8.756, "b": 9.209, "c": 5.324}, "sites": [["Rb", "4a", 0.0011, 0.2065, 0], ["Al", "4a", 0.1875, 0.5832, 0.0196], ["Si", "4a", 0.1934, 0.416, 0.52], ["O", "4a", 0.0097, 0.415, 0.5184], ["O", "4a", 0.2423, 0.9595, 0.743], ["O", "4a", 0.2429, 0.0337, 0.2237], ["O", "4a", 0.2476, 0.7564, 0.1024]], "relaxed_in": "r²SCAN", "starting_structure": "a calculated one from the Materials Project"}, "ground_state": {"method": "r²SCAN", "program": "our DFT code", "energy_above_hull_meV_per_atom": 0, "magnetic_order": "none"}, "notes_on_the_results": {"notes": ["The highest energy at which Rb 4p holds most of the states is −8.58 eV, and the next band begins 1.10 eV above that.", "The rest of the states lies in shells that aren't named, such as most elements' outer s, or in no orbital, as between the atoms. At the conduction-band bottom it is so large that the named shells are a poor description. Most metals' empty p shells aren't projected on, so their neighbours' counts and shares take in part of that weight."]}, "run_times": {"this_property": ["Our DFT code, r²SCAN single point with density of states (28 atoms, 45 k-points, 462-point k-mesh for the density of states): 69 s on 16 vCPUs (AMD EPYC)."]}}